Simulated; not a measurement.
{"property": "segregation of a dopant, solute or vacancy to a planar fault", "host": "Cu", "host_structure": "fcc", "fault": "coherent twin boundary on (1 1 1)", "guest": "Os on a site of Cu", "series": ["Guests on sites of Cu at the coherent twin boundary on (1 1 1) in fcc Cu"], "definition": "A segregation energy is that of the cell with the guest at a site, less that with it at the reference, 8.3 Å from the fault's middle. A negative one means that the fault binds the guest.", "method": "r²SCAN, with plane waves and PAW, in a fixed periodic cell of 192 sites, in which the faults lie 17 Å apart and the guest 8.8 Å from its images. The learned potential PET-MAD, which knows no charge, relaxed 15 starts, with the guest or its neighbours pushed off each site. r²SCAN relaxed every atom, from each ideal site, keeping each start's symmetry. The plane waves faded out smoothly about a cutoff of 540 eV, with Gaussian smearing of 0.2 eV, and energies are taken to zero width. It was relaxed on 4×4×1 k-points, and its energy is on 7×7×2. The DFT code's search for lower electronic states ran on each final structure, on the coarser mesh, and included magnetic ones. PBEsol and RPBE repeated the main sites as single points on r²SCAN's structures, at 360 and 360 eV. The structures were scaled by 0.997 for PBEsol and 1.027 for RPBE, which brings the pure host to that functional's own volume. There is no spin–orbit coupling, and no vibration or temperature. Neighbours are listed out to 3.08 Å, or to 1.22 times the nearest one's distance if that is more.", "known_errors": "No segregation energy has been checked directly. The changes that they imply in an intrinsic fault's energy missed their check against four measured alloys of Cu and Ag, with 5 to 10% of solute: all fell, as measured, but the median error was 75% (8 mJ/m²), and the three of Cu fell too far. Wider or longer cells, or denser k-meshes, moved the energies of ten substitutional solutes in nonmagnetic elemental metals by 0.005 eV (5%) on average, and at most by 0.02. Larger cells weren't tried in compounds. A search with three times the starts and no symmetry changed one of 13 cases drawn at random, none of them an interstitial, by over 0.01 eV. That was Ni in TiN, by 0.06, which can leave its site in several directions. A metal's expansion is an estimate, corrected by the finer mesh's stress and a guessed stiffness, and can differ by 0.05 Å from its relaxed structure's.", "segregation_energy_on_the_site_nearest_the_fault's_middle_eV": {"r2SCAN": 0.034, "PBEsol": 0.032, "RPBE": 0.037}, "agreement": "The methods agree on the sign. They span 0.005, or 15% of their mean size.", "lowest_site_near_the_fault": {"height_ang": -4.13, "segregation_energy_eV": {"r2SCAN": -0.016, "PBEsol": -0.017, "RPBE": -0.01}}, "sites": [{"height_ang": 0.0, "segregation_energy_eV": {"r2SCAN": 0.034, "PBEsol": 0.032, "RPBE": 0.037}, "r2SCAN": {"without_the_guest": {"stacking": "hexagonal", "neighbours_ang": "12 Cu at 2.530", "bader_charge_e": 0.0}, "neighbours_ang": "6 Cu at 2.554, 6 Cu at 2.564", "move_off_the_site_ang": 0.0, "bader_charge_e": -0.41, "segregation_on_the_coarser_mesh_eV": 0.04}}, {"height_ang": -2.07, "segregation_energy_eV": {"r2SCAN": 0.018, "PBEsol": 0.017, "RPBE": 0.019}, "r2SCAN": {"without_the_guest": {"stacking": "cubic", "neighbours_ang": "9 Cu at 2.528, 3 Cu at 2.532", "bader_charge_e": 0.0}, "neighbours_ang": "9 Cu at 2.554, 3 Cu at 2.562", "move_off_the_site_ang": 0.0, "bader_charge_e": -0.42, "segregation_on_the_coarser_mesh_eV": 0.02}}, {"height_ang": -4.13, "segregation_energy_eV": {"r2SCAN": -0.016, "PBEsol": -0.017, "RPBE": -0.01}, "r2SCAN": {"without_the_guest": {"stacking": "cubic", "neighbours_ang": "12 Cu at 2.528", "bader_charge_e": 0.0}, "neighbours_ang": "12 Cu at 2.555", "move_off_the_site_ang": 0.0, "bader_charge_e": -0.42, "segregation_on_the_coarser_mesh_eV": -0.005}}, {"height_ang": -6.2, "segregation_energy_eV": {"r2SCAN": -0.007}, "r2SCAN": {"without_the_guest": {"stacking": "cubic", "neighbours_ang": "12 Cu at 2.528", "bader_charge_e": 0.0}, "neighbours_ang": "12 Cu at 2.556", "move_off_the_site_ang": 0.0, "bader_charge_e": -0.42, "segregation_on_the_coarser_mesh_eV": 0.006}}, {"height_ang": -8.26, "role": "the reference", "stands_at_eV": 0.0, "r2SCAN": {"without_the_guest": {"stacking": "cubic", "neighbours_ang": "12 Cu at 2.528", "bader_charge_e": 0.0}, "neighbours_ang": "12 Cu at 2.555", "move_off_the_site_ang": 0.0, "bader_charge_e": -0.42}}], "change_in_the_fault's_energy_for_each_percent_of_those_sites_mJ_per_m2": {"about": "It's an estimate for dilute guests spread at random, with no segregation. One part sums the energies on the 5 atomic planes of Cu nearest the fault, and is uncertain by about 1.0, from the reference alone. The other is from the fault's own stress, as each per cent changes the lattice by +0.107%, taken as alike along all axes.", "r2SCAN": 1.3, "its_parts": {"from_the_sites": 1.1, "from_the_lattice": 0.2}}, "relaxation_volume_at_the_reference_from_the_cell's_pressure_r2SCAN_ang3": 3.7, "clean_fault_r2SCAN": {"energy_mJ_per_m2": 24.3, "expansion_along_the_normal_ang": 0.01, "volume_for_each_site_ang3": 11.43}, "perfect_crystal_r2SCAN": {"space_group": "Fm-3m (225)", "unstrained_cell_to_which_the_indices_refer": {"a_ang": 3.576, "b_ang": 3.576, "c_ang": 3.576, "alpha": 90.0, "beta": 90.0, "gamma": 90.0}, "bulk_modulus_at_fixed_shape_and_sites_GPa": 162}, "structures_r2SCAN": {"about": "The atoms are those nearest the guest, in Å from it, with z along the fault's normal.", "cell_ang": [[7.585, -4.379, 0.0], [0.0, 8.759, 0.0], [0.0, 0.0, 33.043]], "at_a_height_of_0.0_ang": ["Os 0.000 0.000 0.000", "Cu 1.289 2.205 0.000", "Cu 2.554 0.014 0.000", "Cu -1.265 -2.219 0.000", "Cu 1.265 -2.219 0.000", "Cu -2.554 0.014 0.000", "Cu -1.289 2.205 0.000", "Cu -1.276 0.737 -2.099", "Cu -1.276 0.737 2.099", "Cu 0.000 -1.473 -2.099", "Cu 0.000 -1.473 2.099", "Cu 1.276 0.737 -2.099", "Cu 1.276 0.737 2.099", "Cu -2.525 -1.458 -2.073", "Cu -2.525 -1.458 2.073", "Cu 2.525 -1.458 -2.073", "Cu 2.525 -1.458 2.073", "Cu 0.000 2.916 -2.073", "Cu 0.000 2.916 2.073", "Cu -3.776 -2.180 0.000", "Cu 0.000 4.360 0.000", "Cu 3.776 -2.180 0.000", "Cu -2.537 2.923 -2.076", "Cu -2.537 2.923 2.076", "Cu 1.263 -3.659 -2.076", "Cu 1.263 -3.659 2.076", "Cu -1.264 -0.730 -4.151", "Cu -1.264 -0.730 4.151", "Cu 0.000 1.460 -4.151", "Cu 0.000 1.460 4.151"], "at_the_reference": ["Os 0.000 0.000 0.000", "Cu 1.277 2.211 0.000", "Cu 2.553 0.000 0.000", "Cu -1.277 -2.211 0.000", "Cu 1.277 -2.211 0.000", "Cu -2.553 0.000 0.000", "Cu -1.277 2.211 0.000", "Cu 1.277 0.737 -2.089", "Cu -1.277 -0.737 2.089", "Cu 1.277 -0.737 2.089", "Cu 0.000 -1.475 -2.089", "Cu 0.000 1.475 2.089", "Cu -1.277 0.737 -2.089", "Cu 2.530 1.461 2.071", "Cu -2.530 -1.461 -2.071", "Cu 0.000 -2.921 2.071", "Cu 2.530 -1.461 -2.071", "Cu -2.530 1.461 2.071", "Cu 0.000 2.921 -2.071", "Cu 3.793 2.190 0.000", "Cu 0.000 4.379 0.000", "Cu 3.793 -2.190 0.000", "Cu 2.535 -2.924 2.071", "Cu 1.265 -3.657 -2.071", "Cu -1.265 3.657 2.071", "Cu -2.535 2.924 -2.071", "Cu 1.264 0.730 4.143", "Cu -1.264 -0.730 -4.143", "Cu 0.000 -1.460 4.143", "Cu 1.264 -0.730 -4.143"]}, "run_times": ["r²SCAN relaxation of the perfect crystal, in the DFT code (1 atoms): 12 s on 8 vCPUs (AMD EPYC).", "r²SCAN relaxation of a fault, with single points of it and of the perfect crystal, in the DFT code, in which at least one calculation stopped for want of memory (16 atoms): 551 s on 16 vCPUs (AMD EPYC).", "a search of a guest's sites and forms on the learned potential PET-MAD (192 atoms): 65 s on 16 vCPUs (Intel Xeon).", "r²SCAN runs of the wide cell without a guest, in the DFT code, 2 runs (192 atoms): 49 to 359 s each on 16 vCPUs (AMD EPYC).", "r²SCAN relaxation and single point of a guest at one site, in the DFT code, 5 runs (192 atoms): 1,159 to 1,338 s each on 32 vCPUs (AMD EPYC).", "PBEsol search for the perfect crystal's volume, in the DFT code (1 atoms): 4 s on 8 vCPUs (AMD EPYC).", "PBEsol single points on r²SCAN's structures, in the DFT code, 4 runs (192 atoms): 590 to 1,254 s each on 16 vCPUs (AMD EPYC).", "RPBE search for the perfect crystal's volume, in the DFT code (1 atoms): 6 s on 8 vCPUs (AMD EPYC).", "RPBE single points on r²SCAN's structures, in the DFT code, 4 runs (192 atoms): 536 to 1,163 s each on 16 vCPUs (AMD EPYC)."]}